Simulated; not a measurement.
{"step": "CH2C(O)CHCO* + O* → CHC(O)CHCO* + OH*", "face": "Co(0001)", "about": "Part of a network of reactions for the thermal atomic layer deposition of Co on itself. The slab was cut from the crystal at rev-vdW-DF2's lattice (a = 2.478, c = 4.003 Å), and is 6.0 Å thick, with its lowest 50% of atoms held. It's a magnet in rev-vdW-DF2, with up to 1.7 μB on an atom, and the learned potentials that proposed its structures take no spin. In rev-vdW-DF2's tests of this slab with Cl, CO and an adatom, a finer k-mesh than the energies' moved an energy of adsorption by up to 0.02 eV (1.2%), a wider cell (where the site was the same) by 0.01 eV (0.7%), and more held layers by 0.02 eV (0.9%), where the percentages are of those energies' mean size. r²SCAN+rVV10 makes the clean slab a stronger magnet than rev-vdW-DF2 does (1.80 μB an atom against 1.67), and can stand apart on it: counted from CH₄ and H₂, it puts a C atom 0.67 eV higher, against at most 0.13 on the pure metals without spin.", "method": "Plane-wave PAW DFT in our DFT code. rev-vdW-DF2 made the structures and vibrations, from starts that learned potentials proposed, and r²SCAN+rVV10, optB88-vdW and RPBE are single points on those structures. optB88-vdW is close kin to rev-vdW-DF2, so their agreement shows little, and RPBE has no dispersion, so it binds large fragments too weakly. A star marks what is adsorbed. Each fragment is alone in its cell on a clean face, where a film that grows is crowded and rough. Energies are electronic, with no zero-point energy unless they say so. The slab is Co64, with its lowest 32 atoms held, in a cell of 0.85 nm² by 22.5 Å, with a dipole correction. Its k-mesh is 2×2 shifted for structures and 3×3 shifted for energies, which are extrapolated from a Gaussian smearing of 0.2 eV. Each energy had a search for lower electronic states. rev-vdW-DF2's also tested for a magnet, and the other methods have spin only where it found one. Wavenumbers are with the slab held still, so by the reduced mass the stretch of a bond to one of its atoms is too low, by up to about half where that atom is much the lighter. Reactants and products are each at their lowest found, and apart, from runs that aren't among those timed here. Atoms count as bonded within 1.22 times the sum of their covalent radii plus 0.1 Å, and hollows of different stacking aren't told apart.", "search": "The learned potential PET-MAD began 18 scans and 40 guesses with the bonds half made, and refined the lowest, which it also tried at 24 other places. Another learned potential climbed from 32 copies of the lowest tops. DFT tried 3 of the lowest paths, and a lower one may exist. Moves between sites and conformers are taken to be faster than the step. One calculator jumped between all these structures, which is the likely cause of any warning on its trajectory's energy.", "known_errors": ["Against 15 barriers of small molecules on Ru, Rh, Ir and NiAl, derived from measurements (three are those of functionals that match molecular beams, one of them RPBE), the mean absolute error was 0.41 eV (46% of the mean size) in rev-vdW-DF2, 0.50 (55%) in r²SCAN+rVV10, 0.35 (39%) in optB88-vdW and 0.16 (18%) in RPBE. On average rev-vdW-DF2 put the 7 from the gas 0.56 eV (77%) too low, the 5 splittings on the surface 0.29 eV (31%) too low and the 3 recombinations 0.28 eV (22%) too high. In rev-vdW-DF2, 29 differences between them of over 0.2 eV (0.87 on average) were 58% off, and 86% had the right sign. So rev-vdW-DF2 missed our pass mark (0.2 eV and 25%, with differences under 50% off and 85% right in sign). RPBE met it. Trends between faces are barely tested. No measured case had a halogen, a precursor or a large ligand, or was on Mo or a silicide.", "A random 162 steps were searched again on PET-MAD alone, about three times as hard and from another seed. In rev-vdW-DF2 its top was over 0.1 eV lower (about 14% of a typical barrier) in 24, and that much higher in 11. Only 10 of the lower ones were converged saddles that lead to the products, and those were at most 0.5 eV lower.", "As a test of the program alone, VASP made r²SCAN+rVV10 single points on the same structures for 1099 steps of smaller fragments without spin. Its barriers differed from our DFT code's by a mean 0.004 eV (0.6% of their mean size), and by at most 0.03."], "outcome": "The top is a saddle that was converged on DFT's forces, with a negative curvature along its mode. DFT relaxations from its two sides gave the structures before and after it. Those could stop at 0.05 eV/Å, so either may be a shelf and no true minimum.", "top_above_the_reactants_eV": {"rev-vdW-DF2": 1.43, "r²SCAN+rVV10": 1.53, "optB88-vdW": 1.5, "RPBE": 1.49, "range": "0.10 eV, 7% of their mean size (0.10 eV without RPBE)"}, "reaction_energy_eV": {"rev-vdW-DF2": 0.62, "r²SCAN+rVV10": 0.68, "optB88-vdW": 0.65, "RPBE": 0.67, "range": "0.06 eV, 9% of their mean size (0.06 eV without RPBE)", "signs": "agree"}, "rates": {"about": "By transition-state theory, at kT/h over the highest in free energy of the top and the two sides, with no tunnelling, diffusion or count of equivalent paths. Where two fragments meet, a constant is per site, and is to be multiplied by both coverages. The adsorbate's atoms vibrate harmonically on a rigid slab, with imaginary modes and those under 50 cm⁻¹ raised to that, which understates the entropy of what is loosely bound.", "°C": [200, 300, 400], "forward": {"rev-vdW-DF2_zero_point_change_to_the_top_eV": -0.17, "rev-vdW-DF2_prefactor_over_the_top_at_300_°C_per_s": "6.9e+12", "log10_rate_constant_per_s": {"rev-vdW-DF2": [-0.7, 1.7, 3.4], "r²SCAN+rVV10": [-1.7, 0.9, 2.7], "optB88-vdW": [-1.4, 1.1, 2.9], "RPBE": [-1.4, 1.2, 2.9], "range": [1.0, 0.8, 0.7], "range_without_RPBE": [1.0, 0.8, 0.7]}}, "backward": {"rev-vdW-DF2_zero_point_change_to_the_top_eV": -0.11, "rev-vdW-DF2_prefactor_over_the_top_at_300_°C_per_s": "5.5e+12", "log10_rate_constant_per_s": {"rev-vdW-DF2": [5.2, 6.5, 7.5], "r²SCAN+rVV10": [4.9, 6.3, 7.3], "optB88-vdW": [4.8, 6.2, 7.2], "RPBE": [5.1, 6.5, 7.4], "range": [0.4, 0.3, 0.3], "range_without_RPBE": [0.4, 0.3, 0.3]}}}, "in_rev-vdW-DF2": {"apart": {"CH2C(O)CHCO*": "C to 1 Co (×3); O to 2 Co; C to 3 Co; O to 1 Co", "O*": "O to 3 Co", "CHC(O)CHCO*": "C to 3 Co; C to 1 Co (×2); O to 2 Co; C to 2 Co; O to 1 Co", "OH*": "O to 3 Co"}, "along_the_path": {"before": {"eV_against_the_top_on_the_structures_mesh": -1.36, "parting_C1–H2_Å": 1.1, "forming_H2–O10_Å": 2.42, "bonded": "C to 1 Co (×3); O to 2 Co; C to 3 Co; O to 1 Co; O to 3 Co"}, "top": {"eV_against_the_top_on_the_structures_mesh": 0.0, "parting_C1–H2_Å": 1.59, "forming_H2–O10_Å": 1.26, "bonded": "C to 3 Co; H to 1 Co; C to 1 Co (×2); O to 2 Co; C to 2 Co; O to 1 Co; O to 3 Co"}, "after": {"eV_against_the_top_on_the_structures_mesh": -0.77, "parting_C1–H2_Å": 3.29, "forming_H2–O10_Å": 0.97, "bonded": "C to 3 Co (×2); C to 1 Co (×2); O to 2 Co; O to 1 Co; O to 3 Co"}}, "at_the_top": {"bonds_to_the_slab_Å": {"C1–Co(s)": [2.07, 2.08, 2.33], "H2–Co(s)": [1.78], "C4–Co(s)": [2.0], "O5–Co(s)": [2.02, 2.09], "C6–Co(s)": [2.28], "C8–Co(s)": [1.92, 2.07], "O9–Co(s)": [1.97], "O10–Co(s)": [1.93, 1.96, 2.03]}, "own_bonds_Å": {"C1–C4": 1.46, "C4–O5": 1.36, "C4–C6": 1.48, "C6–C8": 1.43, "C8–O9": 1.3}, "bader_charge_e": -2.2, "bader_charges_e": {"C1": -0.45, "C4": 0.48, "O5": -1.04, "C6": -0.1, "C8": 0.42, "O9": -1.02, "O10": -1.0}, "work_function_eV": {"clean": 5.21, "with_it": 5.18}, "d_band_centre_of_the_bonded_atoms_when_clean_eV": -1.39, "moment_of_the_cell_μB": {"clean": 106.89, "with_it": 105.54}, "largest_move_of_a_slab_atom_Å": 0.18, "wavenumbers_cm-1": "1618i 144 158 172 231 284 294 316 322 348 364 432 446 480 558 599 617 739 759 846 988 1068 1092 1132 1217 1243 1346 1443 2849 3020", "structure_Å": "C1 0.00 0.00 1.56; H2 -1.41 0.70 1.74; H3 0.03 -0.98 2.09; C4 1.18 0.82 1.77; O5 1.06 2.17 1.66; C6 2.54 0.34 2.09; H7 3.12 0.88 2.86; C8 3.07 -0.88 1.57; O9 4.16 -1.46 1.98; O10 -2.53 1.17 1.38; Co(s) 1.10 0.36 -0.17; Co(s) -0.10 -1.75 0.02; Co(s) -1.29 0.37 -0.01; Co(s) -0.06 2.64 0.05; Co(s) 2.35 2.62 0.07; Co(s) 3.55 0.45 0.06; Co(s) 2.35 -1.75 0.01; Co(s) 4.86 -1.74 0.16; Co(s) -3.81 0.42 0.10; Co(s) -2.58 2.60 0.10"}}, "run_times": ["a search for a fragment's poses with the learned potential PET-MAD (73 atoms): 1,268 s on 16 vCPUs (Intel Xeon).", "a search for a step's saddles with the learned potential PET-MAD (74 atoms): 1,623 s on 16 vCPUs (AMD EPYC).", "rev-vdW-DF2 search for a saddle and its ends in our DFT code, with the learned potential PET-MAD choosing the steps, 2 runs (74 atoms): 710 to 1,052 s each on 16 vCPUs (AMD EPYC, Intel Xeon).", "rev-vdW-DF2 relaxation of a slab in our DFT code (64 atoms): 82 s on 16 vCPUs (Intel Xeon).", "rev-vdW-DF2 single point on a slab in our DFT code, with a search for lower electronic states, 3 runs (64 to 74 atoms): 138 to 432 s each on 16 vCPUs (Intel Xeon).", "r²SCAN+rVV10 single point on a slab in our DFT code, with a search for lower electronic states, 2 runs (64 to 74 atoms): 241 to 334 s each on 16 vCPUs (AMD EPYC).", "optB88-vdW single point on a slab in our DFT code, with a search for lower electronic states, 2 runs (64 to 74 atoms): 277 to 281 s each on 16 vCPUs (AMD EPYC, Intel Xeon).", "RPBE single point on a slab in our DFT code, with a search for lower electronic states, 2 runs (64 to 74 atoms): 124 to 466 s each on 16 vCPUs (AMD EPYC, Intel Xeon).", "searches for saddles and their ends with a learned potential, and not DFT (74 atoms): 14 s on one shared H100.", "rev-vdW-DF2 force constants of an adsorbate by finite differences in our DFT code, 2 runs (74 atoms): 574 to 706 s each on 16 vCPUs (AMD EPYC, Intel Xeon)."]}